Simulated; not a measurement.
{"step": "CH3OH* → CH3* + OH*", "face": "Mo(110)", "about": "Part of a network of reactions for the thermal atomic layer deposition of Mo on itself. The slab was cut from the crystal at rev-vdW-DF2's lattice (a = 3.149 Å), and is 6.7 Å thick, with its lowest 50% of atoms held. In rev-vdW-DF2's tests of this slab with Cl, CO and an adatom, a finer k-mesh than the energies' moved an energy of adsorption by up to 0.03 eV (1.5%), a wider cell (where the site was the same) by 0.02 eV (0.8%), and more held layers by 0.02 eV (0.9%), where the percentages are of those energies' mean size. ", "method": "Plane-wave PAW DFT in our DFT code. rev-vdW-DF2 made the structures and vibrations, from starts that learned potentials proposed, and r²SCAN+rVV10, optB88-vdW and RPBE are single points on those structures. optB88-vdW is close kin to rev-vdW-DF2, so their agreement shows little, and RPBE has no dispersion, so it binds large fragments too weakly. A star marks what is adsorbed. Each fragment is alone in its cell on a clean face, where a film that grows is crowded and rough. Energies are electronic, with no zero-point energy unless they say so. The slab is Mo64, with its lowest 32 atoms held, in a cell of 1.12 nm² by 25 Å, with a dipole correction. Its k-mesh is 2×2 shifted for structures and 3×3 for energies, which are extrapolated from a Gaussian smearing of 0.2 eV. Each energy had a search for lower electronic states. rev-vdW-DF2's also tested for a magnet, and the other methods have spin only where it found one. Wavenumbers are with the slab held still, so by the reduced mass the stretch of a bond to one of its atoms is too low, by up to about half where that atom is much the lighter. Reactants and products are each at their lowest found, and apart, from runs that aren't among those timed here. Free molecules and solids were relaxed in rev-vdW-DF2 too, in cells and meshes of their own, and each method has one cutoff for them and the slab. Atoms count as bonded within 1.22 times the sum of their covalent radii plus 0.1 Å, and hollows of different stacking aren't told apart.", "search": "The learned potential PET-MAD began 18 scans and 40 guesses with the bonds half made, and refined the lowest, which it also tried at 24 other places. Another learned potential climbed from 32 copies of the lowest tops. DFT tried 2 of the lowest paths, and a lower one may exist. Moves between sites and conformers are taken to be faster than the step. One calculator jumped between all these structures, which is the likely cause of any warning on its trajectory's energy.", "known_errors": ["Against 15 barriers of small molecules on Ru, Rh, Ir and NiAl, derived from measurements (three are those of functionals that match molecular beams, one of them RPBE), the mean absolute error was 0.41 eV (46% of the mean size) in rev-vdW-DF2, 0.50 (55%) in r²SCAN+rVV10, 0.35 (39%) in optB88-vdW and 0.16 (18%) in RPBE. On average rev-vdW-DF2 put the 7 from the gas 0.56 eV (77%) too low, the 5 splittings on the surface 0.29 eV (31%) too low and the 3 recombinations 0.28 eV (22%) too high. In rev-vdW-DF2, 29 differences between them of over 0.2 eV (0.87 on average) were 58% off, and 86% had the right sign. So rev-vdW-DF2 missed our pass mark (0.2 eV and 25%, with differences under 50% off and 85% right in sign). RPBE met it. Trends between faces are barely tested. No measured case had a halogen, a precursor or a large ligand, or was on Mo or a silicide.", "A random 162 steps were searched again on PET-MAD alone, about three times as hard and from another seed. In rev-vdW-DF2 its top was over 0.1 eV lower (about 14% of a typical barrier) in 24, and that much higher in 11. Only 10 of the lower ones were converged saddles that lead to the products, and those were at most 0.5 eV lower.", "As a test of the program alone, VASP made r²SCAN+rVV10 single points on the same structures for 1099 steps of smaller fragments without spin. Its barriers differed from our DFT code's by a mean 0.004 eV (0.6% of their mean size), and by at most 0.03."], "outcome": "The top is a saddle that was converged on DFT's forces, with a negative curvature along its mode. DFT relaxations from its two sides gave the structures before and after it. Those could stop at 0.05 eV/Å, so either may be a shelf and no true minimum.", "top_above_the_reactants_eV": {"rev-vdW-DF2": 1.03, "r²SCAN+rVV10": 1.15, "optB88-vdW": 1.02, "RPBE": 1.25, "range": "0.23 eV, 21% of their mean size (0.13 eV without RPBE)"}, "top_above_the_free_molecule_eV": {"rev-vdW-DF2": 0.19, "r²SCAN+rVV10": 0.19, "optB88-vdW": 0.15, "RPBE": 0.98, "range": "0.83 eV, 220% of their mean size (0.04 eV without RPBE)", "signs": "agree"}, "reaction_energy_eV": {"rev-vdW-DF2": -1.97, "r²SCAN+rVV10": -2.18, "optB88-vdW": -1.91, "RPBE": -1.57, "range": "0.61 eV, 32% of their mean size (0.27 eV without RPBE)", "signs": "agree"}, "rates": {"about": "By transition-state theory, at kT/h over the highest in free energy of the top and the two sides, with no tunnelling, diffusion or count of equivalent paths. Where two fragments meet, a constant is per site, and is to be multiplied by both coverages. The adsorbate's atoms vibrate harmonically on a rigid slab, with imaginary modes and those under 50 cm⁻¹ raised to that, which understates the entropy of what is loosely bound.", "°C": [200, 300, 400], "forward": {"rev-vdW-DF2_zero_point_change_to_the_top_eV": -0.17, "rev-vdW-DF2_prefactor_over_the_top_at_300_°C_per_s": "6.3e+12", "log10_rate_constant_per_s": {"rev-vdW-DF2": [3.6, 5.3, 6.5], "r²SCAN+rVV10": [2.2, 4.2, 5.5], "optB88-vdW": [3.7, 5.3, 6.5], "RPBE": [1.1, 3.3, 4.8], "range": [2.6, 2.0, 1.7], "range_without_RPBE": [1.5, 1.1, 1.0]}}, "backward": {"rev-vdW-DF2_zero_point_change_to_the_top_eV": -0.02, "rev-vdW-DF2_prefactor_over_the_top_at_300_°C_per_s": "1.8e+14", "log10_rate_constant_per_s": {"rev-vdW-DF2": [-17.6, -11.9, -8.0], "r²SCAN+rVV10": [-21.1, -14.9, -10.5], "optB88-vdW": [-16.8, -11.3, -7.5], "RPBE": [-15.7, -10.4, -6.7], "range": [5.4, 4.5, 3.8], "range_without_RPBE": [4.3, 3.6, 3.0]}}, "from_the_gas": {"about": "Of an ideal gas that is trapped at every collision, and then either leaves or takes this step, on 15 sites a nm².", "collisions_per_site_and_s_at_10_Pa": [14000.0, 13000.0, 12000.0], "log10_chance_per_collision": {"rev-vdW-DF2": [-4.1, -3.8, -3.5], "r²SCAN+rVV10": [-4.1, -3.8, -3.5], "optB88-vdW": [-3.7, -3.5, -3.2], "RPBE": [-12.6, -10.8, -9.5], "range": [8.9, 7.3, 6.3], "range_without_RPBE": [0.4, 0.3, 0.3]}}}, "in_rev-vdW-DF2": {"apart": {"CH3OH*": "O to 1 Mo", "CH3*": "C to 3 Mo", "OH*": "O to 3 Mo"}, "along_the_path": {"before": {"eV_against_the_top_on_the_structures_mesh": -0.98, "parting_C1–O5_Å": 1.47, "bonded": "O to 2 Mo"}, "top": {"eV_against_the_top_on_the_structures_mesh": 0.0, "parting_C1–O5_Å": 2.0, "bonded": "O to 2 Mo"}, "after": {"eV_against_the_top_on_the_structures_mesh": -2.85, "parting_C1–O5_Å": 3.4, "bonded": "C to 3 Mo; O to 2 Mo"}}, "at_the_top": {"bonds_to_the_slab_Å": {"O5–Mo(s)": [2.19, 2.23]}, "own_bonds_Å": {"C1–H2": 1.09, "C1–H3": 1.09, "C1–H4": 1.11, "O5–H6": 0.99}, "bader_charge_e": -0.42, "bader_charges_e": {"C1": -0.01, "H2": 0.06, "H3": 0.06, "H4": -0.0, "O5": -1.07, "H6": 0.54}, "work_function_eV": {"clean": 4.84, "with_it": 4.25}, "d_band_centre_of_the_bonded_atoms_when_clean_eV": -0.21, "largest_move_of_a_slab_atom_Å": 0.09, "wavenumbers_cm-1": "482i 46 96 138 143 258 348 591 615 647 707 1023 1288 1377 2771 3061 3168 3403", "structure_Å": "C1 0.00 0.00 2.74; H2 1.05 -0.11 3.01; H3 -0.67 0.42 3.48; H4 -0.46 -0.88 2.23; O5 0.10 1.72 1.73; H6 0.03 2.48 2.36; Mo(s) 1.55 1.80 0.04; Mo(s) -1.27 1.91 0.04"}}, "notes": ["No barrier was sought between the gas and its adsorbed state."], "run_times": ["a search for a fragment's poses with the learned potential PET-MAD (70 atoms): 112 s on 16 vCPUs (AMD EPYC).", "a search for a step's saddles with the learned potential PET-MAD (70 atoms): 973 s on 16 vCPUs (AMD EPYC).", "rev-vdW-DF2 search for a saddle and its ends in our DFT code, with the learned potential PET-MAD choosing the steps, 2 runs (70 atoms): 527 to 2,505 s each on 16 vCPUs (AMD EPYC).", "rev-vdW-DF2 relaxation of a slab in our DFT code (64 atoms): 29 s on 16 vCPUs (AMD EPYC).", "rev-vdW-DF2 single point on a slab in our DFT code, with a search for lower electronic states, 3 runs (64 to 70 atoms): 20 to 436 s each on 16 vCPUs (AMD EPYC).", "r²SCAN+rVV10 single point on a slab in our DFT code, with a search for lower electronic states, 2 runs (64 to 70 atoms): 131 to 166 s each on 16 vCPUs (AMD EPYC).", "optB88-vdW single point on a slab in our DFT code, with a search for lower electronic states, 2 runs (64 to 70 atoms): 41 to 52 s each on 16 vCPUs (AMD EPYC).", "RPBE single point on a slab in our DFT code, with a search for lower electronic states, 2 runs (64 to 70 atoms): 38 to 45 s each on 16 vCPUs (AMD EPYC).", "searches for saddles and their ends with a learned potential, and not DFT (70 atoms): 23 s on one shared H100.", "rev-vdW-DF2 force constants of an adsorbate by finite differences in our DFT code (70 atoms): 579 s on 16 vCPUs (AMD EPYC)."]}